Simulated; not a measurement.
{"film": "amorphous InGaZnO₄ of low density (5.24 g/cm³)", "defect": "one added H", "method": "Plane-wave PAW DFT in VASP 6.6.1, with the potentials In_d, Ga_d_GW, Zn, O and H, at 450 eV, in a periodic amorphous cell of about 72 metal atoms, made self-consistent at the one k-point (¼, ¼, ¼). Each run begins with a rough one in PBEsol, which in a charged cell gives a BRMIX warning, as it starts from neutral atoms. Every run is a single point at a structure that r²SCAN relaxed in our DFT code, in a cell that a learned potential had quenched. A defect's structure is a minimum from a search about one site. It needn't be the lowest there, nor its charge the stable one. The cell has one defect for about 100 O, and a uniform background cancels any charge. Its O are matched to the perfect film's by the least movement, which also names any vacant site, and a distance from the defect is from the nearest of that site and its H. r²SCAN and LAK are meta-GGAs, and HSE06 is a screened hybrid. A quadrupole coupling, as NMR sees it, is C_Q = eQV_zz/h, where V_zz is the largest principal value in size of the electric field gradient at the nucleus, with the atoms at rest and no spin. η is that tensor's asymmetry, from 0 to 1, and near 1 the sign of C_Q means little. Q is 2.85783 for ²H, −25.58 for ¹⁷O, 772 for ¹¹⁵In, 107 for ⁷¹Ga and 122 for ⁶⁷Zn, in mb (Pyykkö, Mol. Phys. 116, 1328, 2018), the last good to 8%. The cores are frozen, so their polarisation is left out. The atoms described are any H, any hydroxyl's O, the nearest metal to any H on metal and, where electrons are trapped, the nearby metal or pair of metals whose spheres gain most s electrons in r²SCAN. Beside an H, those must also match the metals that hold the electrons in our DFT code. If that leaves no O or no metal, the most changed one is added, which is that within 4 Å whose 1s level the defect moves most, up or down. In, Ga and Zn count as bonded to O within 2.65, 2.35 and 2.5 Å, and to H within 2.45, 2.2 and 2.25, and H to O within 1.3.", "film's_making": "The film is modelled by 8 cubic, periodic and stoichiometric cells of 168 atoms, with no surface and no hydrogen of their own. A learned potential cooled each from a melt, at 10 K/ps from 1,900 to 700 K, in a swollen box that it then released, which left it less dense, with wider voids. r²SCAN relaxed the cells to zero pressure, though a cube keeps a shear stress of about 1 GPa, and aged them: it put a vacancy (neutral, and +2) or a proton at each O, or a hydride beside each metal atom, relaxed, undid that and relaxed again, and kept any form that was over 0.04 eV lower with no O–O or metal–metal bond. A wider search can still find lower ones. A sputtered or ALD film isn't made so, and its structure may differ.", "known_errors": "Against PySCF's r²SCAN with all electrons in 11 small molecules, the gradients at In, Ga and Zn were on average 10 to 12% too small with the usual potentials, and 2 to 4% with semicore ones, which free the next s and p shells. With either they were about 4% too small at O, and 3% too large at H. In four cells of amorphous InGaZnO₄, semicore potentials raised In's by 10%, Ga's by 9% and Zn's by 4%. No value here is corrected for that. In five defects' cells with the usual potentials, a cutoff of 600 eV or four k-points moved an element's in r²SCAN by under 1% on average. No larger cell was tried, and no second code has repeated a film.", "lab_check": "Against seven measured couplings of Zn, Ga and O in crystalline oxides and hydroxides, r²SCAN's median miss was 20%, which misses our bar of 15%, LAK's 20% and HSE06's 18%. r²SCAN's were 20 to 26% too small at three Ga, 43% at the one Zn, and up to 17% too large at three O. With semicore potentials, which we tried afterwards, its median miss was 18%. We found none at In or H, or in a film.", "series": "Quadrupole couplings: added H atoms in amorphous InGaZnO₄ of low density (5.24 g/cm³)", "cell": {"name": "cell 4, site 93", "atoms_with_no_defect": "In24 Ga24 Zn24 O96", "side_Å": 13.5, "film's_density_g/cm³": 5.24}, "charge": "−1", "hydrogen_is": "H on metal", "atoms_within_4_Å_of_the_defect_or_described_below,_by_their_numbers_in_this_cell,_xyz_in_Å": "H 168: 0.00 0.00 0.00; Zn 48: 0.22 -0.66 -1.53; Zn 68: -0.98 -1.34 0.56; O 129: 0.16 2.02 1.46; O 125: -1.28 -1.89 -1.28; O 93: 1.82 -1.89 -0.80; O 155: -1.85 -0.60 2.15; Zn 49: -1.60 1.49 1.92; O 78: -1.29 1.01 -2.46; In 19: 1.96 1.25 1.89; O 116: 0.00 -2.96 1.13; O 100: 3.13 0.72 0.11; O 151: 0.88 -0.37 3.21; O 138: 0.88 -0.37 -3.36; O 127: -3.18 1.50 0.67; Ga 38: 3.41 -1.03 -0.48; Ga 26: 1.04 -3.49 -0.32; Ga 37: -0.73 -1.00 3.65", "about_this_form": ["This form came from a search for H on metal, which usually isn't the lowest at this charge: in r²SCAN a hydroxyl beside a metal–metal bond is often lower.", "The film doesn't go back once this defect is undone, so its changes include a lasting rearrangement."], "nuclei": [{"nucleus": "²H of atom 168", "is": "an H on metal", "neighbours_(and_how_many_O_each_metal_has)": "Zn at 1.68 Å (4 O), Zn at 1.75 Å (3 O); nearest O at 2.50 and 2.62 Å", "C_Q_MHz": {"r²SCAN": -0.037, "LAK": -0.038, "HSE06": -0.038}, "η": {"r²SCAN": 0.67, "LAK": 0.68, "HSE06": 0.67}}, {"nucleus": "¹⁷O of atom 125", "is": "the most changed O within 4 Å", "neighbours_(and_how_many_O_each_metal_has)": "Ga at 1.82 Å (4 O), Zn at 1.94 Å (3 O), Zn at 1.96 Å (4 O)", "from_the_defect_Å": 2.62, "in_the_perfect_film": "Ga at 1.87 Å (4 O), Zn at 1.90 Å (4 O), Zn at 1.91 Å (4 O)", "moved_from_there_Å": 0.29, "in_the_perfect_film_in_r²SCAN": {"C_Q_MHz": 5.06, "η": 0.04}, "C_Q_MHz": {"r²SCAN": 3.82, "LAK": 3.67, "HSE06": 3.88}, "η": {"r²SCAN": 0.9, "LAK": 0.83, "HSE06": 0.97}}, {"nucleus": "⁶⁷Zn of atom 48", "is": "the nearest metal to an H on metal", "neighbours": "O at 1.96, 1.97, 2.15 and 2.44 Å; H at 1.68 Å; nearest metal Zn at 2.50 Å", "from_the_defect_Å": 1.68, "in_the_perfect_film": "O at 1.90, 1.99, 2.04 and 2.23 Å; nearest metal Ga at 2.92 Å", "moved_from_there_Å": 0.16, "in_the_perfect_film_in_r²SCAN": {"C_Q_MHz": 34.6, "η": 0.6}, "C_Q_MHz": {"r²SCAN": -19.3, "LAK": -19.7, "HSE06": -20.4}, "η": {"r²SCAN": 0.83, "LAK": 0.82, "HSE06": 0.84}}], "other_atoms_within_4_Å": {"columns": "the atom (and its neighbours), its distance from the defect in Å, C_Q in MHz in the perfect film in r²SCAN, the same here in r²SCAN, LAK and HSE06, and η here in r²SCAN", "rows": ["Zn 68 (3 O and 1 H, was 4 O) 1.75 21.3 20.9 21.1 21.4 0.73", "O 129 (InZn2) 2.50 3.53 4.95 4.50 5.17 0.78", "O 93 (Ga2Zn) 2.74 6.23 5.77 5.31 5.91 0.75", "O 155 (InGaZn2) 2.89 1.52 -2.00 -1.77 -2.13 0.78", "Zn 49 (4 O) 2.91 19.1 23.5 23.9 24.1 0.49", "O 78 (In2GaZn) 2.96 -1.64 -2.21 -2.07 -2.30 0.98", "In 19 (5 O) 2.99 -372 -396 -392 -422 0.47", "O 116 (Ga2Zn) 3.16 -4.06 5.32 4.85 5.51 0.45", "O 100 (InGa2) 3.21 6.17 6.28 5.81 6.50 0.10", "O 151 (InGaZn) 3.35 5.12 5.03 4.59 5.21 0.71", "O 138 (Ga2Zn) 3.49 4.99 5.12 4.78 5.23 0.57", "O 127 (Ga2Zn) 3.58 4.34 4.27 3.93 4.48 0.60", "Ga 38 (4 O) 3.60 8.2 7.0 7.0 7.5 0.47", "Ga 26 (4 O) 3.65 -8.3 5.7 5.6 6.1 0.64", "Ga 37 (4 O) 3.85 -26.4 -27.5 -27.5 -29.0 0.59"]}, "run_times": ["r²SCAN ground state, with core levels and field gradients, in VASP, 2 runs (168 to 169 atoms): 655 to 805 s each on 16 vCPUs (AMD EPYC, Intel Xeon).", "LAK ground state, with core levels and field gradients, in VASP (169 atoms): 1,301 s on 16 vCPUs (AMD EPYC).", "HSE06 ground state, with core levels and field gradients, in VASP (169 atoms): 3,401 s on 16 vCPUs (Intel Xeon)."]}